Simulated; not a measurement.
{"step": "CuO* → Cu* + O*", "face": "Cu(111)", "about": "Part of a network of reactions for the thermal atomic layer deposition of Cu on itself. The slab was cut from the crystal at rev-vdW-DF2's lattice (a = 3.608 Å), and is 6.2 Å thick, with its lowest 50% of atoms held. In rev-vdW-DF2's tests of this slab with Cl, CO and an adatom, a finer k-mesh than the energies' moved an energy of adsorption by up to 0.02 eV (1.4%), a wider cell (where the site was the same) by 0.03 eV (2.2%), and more held layers by 0.04 eV (3.0%), where the percentages are of those energies' mean size.", "method": "Plane-wave PAW DFT in our DFT code. rev-vdW-DF2 made the structures and vibrations, from starts that learned potentials proposed, and r²SCAN+rVV10, optB88-vdW and RPBE are single points on those structures. optB88-vdW is close kin to rev-vdW-DF2, so their agreement shows little, and RPBE has no dispersion, so it binds large fragments too weakly. A star marks what is adsorbed. Each fragment is alone in its cell on a clean face, where a film that grows is crowded and rough. Energies are electronic, with no zero-point energy unless they say so. The slab is Cu64, with its lowest 32 atoms held, in a cell of 0.90 nm² by 20 Å, with a dipole correction. Its k-mesh is 2×2 shifted for structures and 4×4 shifted for energies, which are extrapolated from a Gaussian smearing of 0.2 eV. Each energy had a search for lower electronic states. rev-vdW-DF2's also tested for a magnet, and the other methods have spin only where it found one. Wavenumbers are with the slab held still, so by the reduced mass the stretch of a bond to one of its atoms is too low, by up to about half where that atom is much the lighter. Reactants and products are each at their lowest found, and apart, from runs that aren't among those timed here. Atoms count as bonded within 1.22 times the sum of their covalent radii plus 0.1 Å, and hollows of different stacking aren't told apart.", "search": "The learned potential PET-MAD began 18 scans and 40 guesses with the bonds half made, and refined the lowest, which it also tried at 24 other places. Another learned potential climbed from 32 copies of the lowest tops. DFT tried 2 of the lowest paths, and a lower one may exist. Moves between sites and conformers are taken to be faster than the step. One calculator jumped between all these structures, which is the likely cause of any warning on its trajectory's energy.", "known_errors": ["Against 15 barriers of small molecules on Ru, Rh, Ir and NiAl, derived from measurements (three are those of functionals that match molecular beams, one of them RPBE), the mean absolute error was 0.41 eV (46% of the mean size) in rev-vdW-DF2, 0.50 (55%) in r²SCAN+rVV10, 0.35 (39%) in optB88-vdW and 0.16 (18%) in RPBE. On average rev-vdW-DF2 put the 7 from the gas 0.56 eV (77%) too low, the 5 splittings on the surface 0.29 eV (31%) too low and the 3 recombinations 0.28 eV (22%) too high. In rev-vdW-DF2, 29 differences between them of over 0.2 eV (0.87 on average) were 58% off, and 86% had the right sign. So rev-vdW-DF2 missed our pass mark (0.2 eV and 25%, with differences under 50% off and 85% right in sign). RPBE met it. Trends between faces are barely tested. No measured case had a halogen, a precursor or a large ligand, or was on Mo or a silicide.", "In all 26 whole reactions that were checked against tabulated enthalpies (of metal halides, carbonyls and RuO₄), all four methods put the way from the gaseous precursor to the film too far uphill, by a mean 1.6 to 1.9 eV a molecule (47% to 57% of the mean size). Their spread doesn't show this error, and how it's shared among the steps is unknown.", "A random 162 steps were searched again on PET-MAD alone, about three times as hard and from another seed. In rev-vdW-DF2 its top was over 0.1 eV lower (about 14% of a typical barrier) in 24, and that much higher in 11. Only 10 of the lower ones were converged saddles that lead to the products, and those were at most 0.5 eV lower.", "As a test of the program alone, VASP made r²SCAN+rVV10 single points on the same structures for 1099 steps of smaller fragments without spin. Its barriers differed from our DFT code's by a mean 0.004 eV (0.6% of their mean size), and by at most 0.03."], "outcome": "The top is a saddle that was converged on DFT's forces, with a negative curvature along its mode. DFT relaxations from its two sides gave the structures before and after it. Those could stop at 0.05 eV/Å, so either may be a shelf and no true minimum.", "top_above_the_reactants_eV": {"rev-vdW-DF2": 0.09, "r²SCAN+rVV10": 0.13, "optB88-vdW": 0.08, "RPBE": 0.07, "range": "0.06 eV, of values near zero (0.05 eV without RPBE)"}, "reaction_energy_eV": {"rev-vdW-DF2": -0.11, "r²SCAN+rVV10": -0.08, "optB88-vdW": -0.12, "RPBE": -0.14, "range": "0.06 eV, 53% of their mean size (0.04 eV without RPBE)", "signs": "agree"}, "rates": {"about": "By transition-state theory, at kT/h over the highest in free energy of the top and the two sides, with no tunnelling, diffusion or count of equivalent paths. Where two fragments meet, a constant is per site, and is to be multiplied by both coverages. The adsorbate's atoms vibrate harmonically on a rigid slab, with imaginary modes and those under 50 cm⁻¹ raised to that, which understates the entropy of what is loosely bound.", "°C": [200, 300, 400], "forward": {"rev-vdW-DF2_zero_point_change_to_the_top_eV": 0.0, "rev-vdW-DF2_prefactor_over_the_top_at_300_°C_per_s": "2.0e+12", "log10_rate_constant_per_s": {"rev-vdW-DF2": [11.4, 11.5, 11.7], "r²SCAN+rVV10": [11.0, 11.2, 11.4], "optB88-vdW": [11.4, 11.6, 11.7], "RPBE": [11.6, 11.7, 11.8], "range": [0.6, 0.5, 0.4], "range_without_RPBE": [0.4, 0.4, 0.3]}}, "backward": {"rev-vdW-DF2_zero_point_change_to_the_top_eV": -0.01, "rev-vdW-DF2_prefactor_over_the_top_at_300_°C_per_s": "2.7e+12", "log10_rate_constant_per_s": {"rev-vdW-DF2": [10.4, 10.8, 11.0], "r²SCAN+rVV10": [10.4, 10.7, 11.0], "optB88-vdW": [10.4, 10.8, 11.0], "RPBE": [10.3, 10.7, 11.0], "range": [0.1, 0.1, 0.0], "range_without_RPBE": [0.0, 0.1, 0.0]}}}, "in_rev-vdW-DF2": {"apart": {"CuO*": "Cu to 3 Cu; O to 3 Cu", "Cu*": "Cu to 3 Cu", "O*": "O to 3 Cu"}, "along_the_path": {"before": {"eV_against_the_top_on_the_structures_mesh": -0.09, "parting_Cu1–O2_Å": 1.97, "bonded": "Cu to 3 Cu; O to 3 Cu"}, "top": {"eV_against_the_top_on_the_structures_mesh": 0.0, "parting_Cu1–O2_Å": 2.56, "bonded": "Cu to 3 Cu; O to 3 Cu"}, "after": {"eV_against_the_top_on_the_structures_mesh": -0.18, "parting_Cu1–O2_Å": 4.05, "bonded": "Cu to 3 Cu; O to 3 Cu"}}, "at_the_top": {"bonds_to_the_slab_Å": {"Cu1–Cu(s)": [2.37, 2.39, 2.41], "O2–Cu(s)": [1.91, 1.92, 1.94]}, "bader_charge_e": -0.81, "bader_charges_e": {"Cu1": 0.16, "O2": -0.97}, "work_function_eV": {"clean": 5.02, "with_it": 4.87}, "d_band_centre_of_the_bonded_atoms_when_clean_eV": -2.44, "largest_move_of_a_slab_atom_Å": 0.14, "wavenumbers_cm-1": "53 92 177 298 341 410", "structure_Å": "Cu1 0.00 0.00 1.84; O2 1.32 2.11 1.23; Cu(s) 0.06 -1.57 0.01; Cu(s) -1.28 0.67 -0.04; Cu(s) 1.40 0.61 0.00; Cu(s) 2.67 2.92 0.13; Cu(s) 0.00 2.92 0.10"}}, "doubts": ["Some of these results are doubtful; see the notes after them."], "notes_on_the_results": {"doubts": ["On a rigid slab the saddle has no imaginary mode, so its lowest one is left out of the rates."]}, "run_times": ["a search for a fragment's poses with the learned potential PET-MAD (66 atoms): 78 s on 16 vCPUs (AMD EPYC).", "a search for a step's saddles with the learned potential PET-MAD (66 atoms): 263 s on 16 vCPUs (Intel Xeon).", "rev-vdW-DF2 search for a saddle and its ends in our DFT code, with the learned potential PET-MAD choosing the steps (66 atoms): 672 s on 16 vCPUs (Intel Xeon).", "rev-vdW-DF2 relaxation of a slab in our DFT code (64 atoms): 33 s on 16 vCPUs (AMD EPYC).", "rev-vdW-DF2 single point on a slab in our DFT code, with a search for lower electronic states, 3 runs (64 to 66 atoms): 17 to 555 s each on 16 vCPUs (AMD EPYC, Intel Xeon).", "r²SCAN+rVV10 single point on a slab in our DFT code, with a search for lower electronic states, 2 runs (64 to 66 atoms): 193 to 232 s each on 16 vCPUs (AMD EPYC, Intel Xeon).", "optB88-vdW single point on a slab in our DFT code, with a search for lower electronic states, 2 runs (64 to 66 atoms): 35 to 154 s each on 16 vCPUs (AMD EPYC, Intel Xeon).", "RPBE single point on a slab in our DFT code, with a search for lower electronic states, 2 runs (64 to 66 atoms): 31 to 50 s each on 16 vCPUs (AMD EPYC).", "searches for saddles and their ends with a learned potential, and not DFT (66 atoms): 6 s on one shared H100.", "rev-vdW-DF2 force constants of an adsorbate by finite differences in our DFT code (66 atoms): 198 s on 16 vCPUs (Intel Xeon)."]}